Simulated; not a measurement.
{"formula": "Bi3ScO6", "space_group": "R-3", "property": "phonon spectrum", "method": {"name": "harmonic phonons by finite displacements in r²SCAN", "program": "The DFT code for the forces and phonopy 4.13 for the interpolation, with our own scripts for the force constants and sums", "known_error": "In our tests of r²SCAN on insulators without moments, the highest optical frequency at Γ, without any longitudinal shift, was typically 1.3% from the measured one (91 crystals) and the entropy at 298 K 1.2% (62), with nine in ten within about 6 and 4%, but one soft polar mode was 30% too low."}, "notes": ["The force constants are from frozen waves at 4 distinct wavevectors, on a superlattice that is at least 13 Å across.", "The LO–TO splitting is from Born charges and ε∞ found by perturbation theory with r²SCAN.", "The sums over the modes are given whether or not the crystal survives to each temperature, and leave out anharmonicity and thermal expansion.", "An instability between the calculated wavevectors could be missed, as could a weak one to a uniform strain.", "The Debye temperature is that of a Debye spectrum with the same mean frequency, and can lie far from the usual one, which rests on the sound waves.", "Wavevectors q are in the reciprocal axes of the conventional cell.", "The vibrations are calculated without spin–orbit coupling, which can shift them with such heavy atoms.", "The remaining notes are on the crystal's structure and ground state.", "With spin–orbit coupling a gap in r²SCAN is usually too narrow, so it needn't be nearer the real one than the gap without."], "caution": "Some of these results are doubtful; see the notes after them.", "structure": {"cell": {"a": 10.219, "c": 10.647}, "sites": [["Bi", "18f", 0.0488, 0.2577, 0.2023], ["Sc", "3a", 0, 0, 0], ["Sc", "3b", 0, 0, 0.5], ["O", "18f", 0.0213, 0.1723, 0.8767], ["O", "18f", 0.0533, 0.1965, 0.3928]], "relaxed_in": "r²SCAN", "starting_structure": "a calculated one from the Alexandria database"}, "values": {"has_imaginary_modes": false, "highest_frequency_cm-1": 656, "optical_frequencies_at_gamma_cm-1": [51, 51, 52, 68, 68, 76, 89, 89, 93, 99, 110, 110, 136, 140, 140, 141, 141, 159, 185, 185, 187, 194, 194, 223, 233, 233, 239, 239, 245, 274, 275, 275, 294, 294, 300, 304, 304, 315, 344, 355, 355, 361, 361, 378, 380, 416, 426, 426, 452, 452, 488, 532, 547, 547, 551, 551, 633], "frequencies_at_zone_boundary_cm-1": {"q = (0, 1/2, 1)": [18, 33, 50, 54, 56, 62, 69, 73, 74, 80, 87, 93, 98, 104, 109, 115, 116, 120, 122, 138, 163, 169, 170, 174, 185, 195, 206, 217, 238, 241, 244, 246, 270, 271, 293, 294, 303, 308, 311, 318, 344, 345, 356, 369, 374, 374, 388, 413, 414, 440, 442, 444, 476, 525, 526, 539, 555, 560, 581, 650], "q = (0, 0, 3/2)": [32, 41, 41, 58, 60, 60, 68, 82, 82, 90, 90, 93, 98, 98, 106, 106, 116, 124, 124, 125, 153, 153, 155, 163, 179, 196, 196, 212, 212, 237, 237, 256, 296, 296, 299, 299, 299, 305, 305, 319, 337, 345, 357, 357, 361, 361, 400, 405, 434, 434, 465, 465, 477, 489, 548, 554, 554, 560, 560, 656], "q = (1/2, 0, 1/2)": [35, 36, 48, 50, 60, 64, 68, 69, 78, 82, 88, 91, 95, 96, 113, 122, 125, 138, 139, 151, 156, 160, 185, 186, 189, 191, 213, 214, 239, 246, 252, 262, 264, 267, 284, 296, 304, 306, 309, 320, 344, 346, 352, 364, 367, 376, 390, 392, 426, 431, 436, 453, 456, 514, 543, 546, 557, 569, 575, 642]}, "dispersion_cm-1": {"(ζ, 0, 0)": {"ζ = 0": [0, 0, 0, 51, 52, 53, 68, 68, 76, 89, 90, 93, 99, 110, 110, 136, 140, 140, 141, 159, 170, 185, 187, 194, 194, 205, 223, 233, 239, 239, 245, 255, 274, 275, 278, 294, 294, 300, 304, 315, 342, 344, 355, 355, 361, 378, 380, 416, 426, 426, 452, 452, 488, 490, 532, 547, 547, 551, 592, 633], "ζ = 3/4": [20, 49, 52, 54, 59, 60, 65, 72, 77, 81, 91, 92, 101, 104, 111, 112, 115, 121, 134, 138, 149, 155, 163, 184, 189, 197, 209, 214, 229, 242, 248, 257, 268, 284, 289, 295, 303, 305, 315, 320, 343, 348, 353, 356, 367, 377, 388, 404, 426, 435, 441, 459, 470, 521, 532, 545, 553, 557, 575, 654], "ζ = 3/2": [18, 33, 50, 54, 56, 62, 69, 73, 74, 80, 87, 93, 98, 104, 109, 115, 116, 120, 122, 138, 163, 169, 170, 174, 185, 195, 206, 217, 238, 241, 244, 246, 270, 271, 293, 294, 303, 308, 311, 318, 344, 345, 356, 369, 374, 374, 388, 413, 414, 440, 442, 444, 476, 525, 526, 539, 555, 560, 581, 650]}, "(ζ, ζ, 0)": {"ζ = 0": [0, 0, 0, 51, 52, 53, 68, 68, 76, 89, 90, 93, 99, 110, 110, 136, 140, 140, 141, 159, 170, 185, 187, 194, 194, 205, 223, 233, 239, 239, 245, 255, 274, 275, 278, 294, 294, 300, 304, 315, 342, 344, 355, 355, 361, 378, 380, 416, 426, 426, 452, 452, 488, 490, 532, 547, 547, 551, 592, 633], "ζ = 1/3*": [31, 41, 45, 51, 58, 60, 67, 74, 76, 80, 88, 90, 96, 108, 112, 116, 122, 126, 133, 138, 166, 168, 176, 177, 188, 194, 209, 217, 231, 240, 251, 253, 267, 275, 290, 296, 301, 307, 311, 317, 341, 349, 354, 363, 370, 376, 386, 412, 422, 435, 444, 448, 478, 509, 527, 541, 553, 563, 584, 647], "ζ = 1/2": [18, 33, 50, 54, 56, 62, 69, 73, 74, 80, 87, 93, 98, 104, 109, 115, 116, 120, 122, 138, 163, 169, 170, 174, 185, 195, 206, 217, 238, 241, 244, 246, 270, 271, 293, 294, 303, 308, 311, 318, 344, 345, 356, 369, 374, 374, 388, 413, 414, 440, 442, 444, 476, 525, 526, 539, 555, 560, 581, 650]}, "(0, 0, ζ)": {"ζ = 0": [0, 0, 0, 51, 51, 56, 68, 68, 76, 89, 89, 93, 99, 110, 110, 136, 140, 140, 141, 141, 169, 185, 185, 187, 194, 194, 233, 233, 233, 239, 239, 256, 274, 275, 275, 294, 294, 304, 304, 315, 317, 355, 355, 361, 361, 369, 378, 393, 423, 426, 426, 452, 452, 532, 547, 547, 551, 551, 631, 633], "ζ = 3/4*": [33, 40, 40, 54, 54, 60, 69, 73, 73, 83, 83, 92, 104, 104, 107, 119, 123, 123, 142, 146, 146, 168, 168, 194, 200, 200, 215, 215, 238, 249, 249, 252, 271, 283, 283, 297, 297, 301, 311, 311, 343, 348, 348, 360, 360, 366, 387, 394, 424, 433, 433, 464, 464, 536, 547, 547, 557, 557, 557, 653], "ζ = 3/2": [32, 41, 41, 58, 60, 60, 68, 82, 82, 90, 90, 93, 98, 98, 106, 106, 116, 124, 124, 125, 153, 153, 155, 163, 179, 196, 196, 212, 212, 237, 237, 256, 296, 296, 299, 299, 299, 305, 305, 319, 337, 345, 357, 357, 361, 361, 400, 405, 434, 434, 465, 465, 477, 489, 548, 554, 554, 560, 560, 656]}}, "density_of_states": {"bin_width_cm-1": 40, "percent_of_modes": [3, 12, 12, 7, 9, 6, 7, 10, 6, 6, 5, 4, 1, 6, 3, 0, 2]}, "mean_frequency_cm-1": 261, "mean_frequency_by_element_cm-1": {"Bi": 103, "Sc": 269, "O": 338}, "debye_temperature_of_the_mean_frequency_K": 500, "widest_gap_cm-1": 0, "zero_point_energy_meV_per_atom": 48.5, "vibrational_free_energy_meV_per_atom": {"50 K": 48, "100 K": 44, "200 K": 29, "298 K": 5, "600 K": -109, "1000 K": -318}, "vibrational_entropy_J_per_K_mol_atoms": {"50 K": 3.7, "100 K": 9.5, "200 K": 19.8, "298 K": 27.7, "600 K": 43.6, "1000 K": 56.0}, "isochoric_heat_capacity_J_per_K_mol_atoms": {"50 K": 5.8, "100 K": 11.4, "200 K": 18.2, "298 K": 21.2, "600 K": 23.9, "1000 K": 24.5}, "isochoric_specific_heat_at_298_K_J_per_g_K": 0.276, "mean_on_site_force_constant_N_per_m": {"Bi": 202, "Sc": 217, "O": 128}, "rms_displacement_along_one_axis_at_298_K_Å": null, "rms_displacement_along_one_axis_at_0_K_Å": null, "rms_displacement_by_axis_at_298_K_Å": null}, "ground_state": {"method": "r²SCAN", "program": "dft", "energy_above_hull_meV_per_atom": 59, "magnetic_order": "none"}, "notes_on_the_results": {"notes": ["No mode is imaginary at the wavevectors that were calculated. Between them the interpolation dips to 23i cm⁻¹ in a few modes, which is probably its own error. Calculated directly at q = (3/4, 0, 0), where it gave 22i, the lowest mode is 20 cm⁻¹.", "The optical frequencies at Γ are without the shift of the longitudinal modes, which takes none above the highest.", "The zone's boundary is listed only where a wave doubles the cell. The softest mode there has 69% of its kinetic energy on Bi and 27% on O, and moves the atoms mostly perpendicular to c. O moves furthest.", "The spectrum has no gap wider than 6 cm⁻¹.", "The displacements are unsettled and may be far off, and the sums at 50 to 200 K are less sure than the rest, since they rest on the longest waves, which the interpolation makes too soft.", "The dispersion's lines are in the reciprocal axes of the conventional cell, and run from Γ up to the wave that doubles the primitive cell. A point with * is interpolated, which is least sure for the lowest branches, and can make a real mode imaginary. At ζ = 0 the longitudinal modes have their shift for that direction. Here the interpolation may well make the lowest modes too soft.", "The remaining notes are on the crystal's structure and ground state.", "Without spin–orbit coupling, a wide gap in r²SCAN of an oxide of Bi is typically within about 10% of the measured edge of absorption."]}, "run_times": {"this_property": ["r²SCAN single point (20 atoms, 4×4×4 k-mesh): 16 s on 4 vCPUs (AMD EPYC).", "r²SCAN single point, 126 runs: from 11 s (20 atoms, 4×4×4 k-mesh) to 2.8 min (80 atoms, 18 k-points) on 16 vCPUs (AMD EPYC), summing to 2.1 h.", "r²SCAN DFPT permittivity and Born charges with their ground state (20 atoms, 54 k-points, further k-points of its own for the field's response): 19 s on 16 vCPUs (AMD EPYC).", "phonopy, phonon spectrum and thermal properties from given force constants (20 atoms): 6 s on 4 vCPUs (Intel Xeon).", "phonopy, phonon density of states from given force constants (20 atoms): 3 s on 4 vCPUs (Intel Xeon).", "phonopy, phonon dispersion from given force constants (20 atoms): 2 s on 4 vCPUs (Intel Xeon).", "Together these used 34 vCPU-hours."]}}